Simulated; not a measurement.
{"property": "migration barrier of a dopant or an impurity", "host": "HfO2", "host_structure": "monoclinic", "guest": "H", "defect": "interstitial H", "charge": 1, "unpaired_electrons": 0, "choice_of_charge": "A rough first look in r²SCAN tried the charges +1 and −1. This one was taken as the lowest of those over part of the gap. It needn't be the stable one at a given Fermi level.", "definition": "The highest point of the lowest path that was found on which the guest can travel without end in at least one direction, counted from the defect's lowest form (a form is a relaxed local minimum), at a fixed charge and spin. As for diffusion in equilibrium, the path needn't pass through that form, though a guest that starts there has to get out of it first. The guest may take a host atom's site while that atom stays beside it (within 3.3 Å for the lowest form, unless the path has a lower one, and about 4.7 Å on the way, or 0.3 Å more in the larger cell). It leaves out the energy to form the defect, and any trapping at others.", "method": "Plane-wave PAW DFT in our DFT code, on the host's r²SCAN lattice, with the supercell fixed and all atoms free. Forms were relaxed from many starts and joined by climbing-image elastic bands, in r²SCAN at 420 eV, in 96 sites with one mean-value k-point. The search then went on from its low forms and hops in 240 sites with the Γ point. In all it took 96 relaxations and 54 bands in r²SCAN. r²SCAN's barrier is from single points on the deciding structures, at 520 eV with one mean-value k-point. HSE06's adds to each of those the change from r²SCAN to HSE06 in the 96-site cell, where both relaxed the forms and the bands. HSE06 had no search of its own. The barrier has no spin polarisation. Single points at 420 eV, with the searches' k-points, then tested the lowest form and the highest saddle against r²SCAN's triplet and, if that lay under 2.5 eV above, against a start with opposite spins. Warnings about magnetism can come from those. A charged cell has a uniform background, and no correction, which would nearly cancel in a barrier. There is no zero-point, thermal, spin–orbit or added dispersion term.", "known_errors": "Against measured barriers of interstitials, r²SCAN missed 13 in covalent semiconductors, mostly silicon, by 0.11 eV on average (at worst 0.75 too low); 5 of H, Li and He in TiO₂, SnO₂ and In₂O₃ by 0.42 eV on average (at worst 1.15 too low); and 10 loosely measured ones, most in nitrides, by 0.43 eV on average (at worst 1.15 too low). HSE06 did about as well. None was of a halogen or in HfO₂, ZrO₂ or Al₂O₃, and a measured barrier can include trapping or be along a harder direction. The search can miss a lower form or path. A second one, with other random starts and twice the effort, moved 3 of 97 barriers by over 0.1 eV. VASP, on the same structures, came within 0.02 eV of 18 r²SCAN barriers of closed-shell defects in hosts with a gap, on average, and 0.11 at worst.", "migration_barrier_eV": {"r2SCAN": 0.53, "HSE06": 0.53}, "r2SCAN_barrier_is_for_travel": "within the (1 0 0) plane", "directions": {"about": "These are r²SCAN's as relaxed, and those by extent count from form A. Directions and planes are in the conventional cell, and stand for their equivalents, which together may span more dimensions than one path does. All but the lowest had a lighter search, and so are upper bounds.", "r2SCAN_barriers_by_extent_of_travel_eV": {"within the (1 0 0) plane": 0.53, "in all three dimensions": 1.46}}, "path": {"about": "Structures and energies here are r²SCAN's as relaxed, before the final single points, and energies count from form A. A letter stands for all of a form's copies by symmetry, and a hop may be taken either way. Up to five of the lowest forms are listed, with those on the path. Other atoms than those named may lie well off their sites.", "forms": {"A": {"r2SCAN_energy_eV": 0.0, "is": "H between the sites. Nearest to the guest are 1 O at 0.98 Å."}, "B": {"r2SCAN_energy_eV": 0.07, "is": "H between the sites. Nearest to the guest are 1 O at 0.97 Å."}, "C": {"r2SCAN_energy_eV": 0.58, "is": "H between the sites. Nearest to the guest are 1 O at 1.01 Å and 1 O at 1.71 Å."}, "D": {"r2SCAN_energy_eV": 0.76, "is": "H between the sites. Nearest to the guest are 1 O at 1.01 Å and 1 O at 1.72 Å."}}, "hops": [{"hop": 1, "between": ["B", "A"], "largest_moves": "H by 2.3 Å", "r2SCAN_energies_along_it_eV": [0.07, 0.26, 0.53, 0.39, 0.26, 0.14, 0.0], "is_the_highest": true}, {"hop": 2, "between": ["B", "A"], "largest_moves": "H by 1.0 Å", "r2SCAN_energies_along_it_eV": [0.07, 0.12, 0.34, 0.09, 0.0]}], "a_sequence_of_hops_that_repeats": [1, 2], "at_the_highest_saddle": "Nearest to the guest are 1 O at 0.98 Å."}, "r2SCAN_as_relaxed_by_sites_in_the_supercell_eV": {"96": 0.54, "240": 0.53, "96, for the larger cell's form and saddle": 0.54}, "structures": {"about": "The cells are the host's r²SCAN ones. The atoms are those within 4.5 Å of the guest, in Å from it, as r²SCAN relaxed them. The saddle needn't lie beside the lowest form.", "space_group": "P2_1/c (14)", "conventional_cell_ang": [[5.114, 0.0, 0.0], [0.0, 5.182, 0.0], [-0.871, 0.0, 5.223]], "supercell_ang": [[-3.373, 10.363, -10.446], [3.373, 10.363, 10.446], [14.471, 0.0, 5.223]], "lowest_form": ["H 0.00 0.00 0.00", "O -0.37 0.76 0.48", "O -0.99 -1.63 -0.36", "O 1.35 -1.27 1.33", "Hf -2.33 -0.22 0.35", "O 1.79 -1.18 -1.27", "Hf 0.32 0.23 2.59", "Hf 0.81 2.52 -0.12", "O 0.02 1.80 -1.99", "O 1.81 1.40 1.54", "O -1.45 -0.79 2.24", "Hf 0.73 -2.77 -0.08", "O 2.32 1.31 -1.06", "Hf 1.18 0.28 -2.72", "Hf 2.97 -0.16 0.36", "O -0.55 -0.80 -2.96", "O -2.82 1.28 -1.06", "O -1.00 3.43 -0.30", "Hf -1.73 -2.32 -2.26", "O -0.85 1.79 3.17", "O -3.33 -1.22 -1.27", "O -3.23 1.37 1.54", "O -0.01 -3.40 -1.98", "Hf -1.72 2.84 -2.25", "O -3.78 -1.31 1.34", "O 0.94 -1.21 3.95", "O -0.45 -4.26 0.63", "O 1.40 3.92 1.33", "O 3.67 -0.80 2.26", "O 4.12 -1.68 -0.35", "O 1.87 -3.79 1.55"], "highest_saddle": ["H 0.00 0.00 0.00", "O 0.45 -0.35 0.80", "O -1.81 -0.01 -0.71", "O 0.96 0.50 -1.64", "Hf -1.35 -1.57 0.71", "O 0.00 2.21 -0.02", "Hf 1.82 1.26 0.22", "Hf -0.77 1.59 -1.95", "O -2.29 0.07 1.89", "O -0.07 -2.98 -0.01", "O 2.74 0.12 1.86", "Hf 1.27 -1.05 2.90", "Hf 2.13 -1.02 -2.36", "O -0.47 -2.10 2.56", "O 3.28 0.04 -0.73", "O 0.39 -2.09 -2.62", "O 0.09 0.48 3.54", "O -2.39 -2.52 -0.94", "Hf -3.42 1.13 0.26", "O -1.42 0.11 -3.33", "O -2.32 2.68 -0.95", "O 2.31 -2.55 1.66", "O 2.76 -2.48 -0.95", "O 2.37 2.65 1.66", "Hf -2.99 -1.02 -2.37", "Hf -1.19 3.72 0.69", "O 2.79 2.70 -0.95", "Hf -1.64 1.56 3.30", "O -0.46 3.08 2.59", "O 0.41 3.09 -2.64", "O -2.76 2.59 1.66", "Hf -0.78 -3.62 -1.93", "O -2.83 -2.62 1.69", "Hf 3.91 -1.45 0.68", "Hf 1.68 -4.04 0.25", "O -4.14 0.50 -1.65", "O 1.39 -0.37 -4.26"]}, "warnings_in_any_run_including_those_set_aside": {"cutoff_below_recommended": "The cutoff of 420 eV is below the recommended 500 eV.", "neb_end_point": "The first end point is at least 0.042 eV higher than another geometry on the same side of the energy maximum, so the barrier from this end point is underestimated.", "lost_moment": "An atom or the cell lost its initial magnetic moment."}, "run_times": ["a first look at one charge, with several r²SCAN relaxations side by side, in our DFT code (97 atoms): 275 s on 16 vCPUs (AMD EPYC).", "a stretch of the search, which is many r²SCAN relaxations and elastic bands, in our DFT code, 3 runs (97 to 241 atoms): 1,923 to 6,156 s each on 16 vCPUs (AMD EPYC).", "r²SCAN single point, in our DFT code, 2 runs (97 atoms): 32 to 54 s each on 16 vCPUs (AMD EPYC).", "r²SCAN single point, at the higher cutoff and on the finer mesh, in our DFT code, 4 runs (241 atoms): 112 to 138 s each on 16 vCPUs (AMD EPYC).", "relaxations in r²SCAN and then in HSE06, in our DFT code, 2 runs (97 atoms): 140 to 144 s each on 16 vCPUs (AMD EPYC).", "elastic bands in r²SCAN and then in HSE06, with their ends' relaxations, in our DFT code, 2 runs (97 atoms): 602 to 756 s each on 16 vCPUs (AMD EPYC).", "HSE06 single point, in our DFT code (97 atoms): 265 s on 16 vCPUs (AMD EPYC).", "r²SCAN single points that test a closed shell against spin-polarised states, in our DFT code, 3 runs (97 to 241 atoms): 94 to 325 s each on 16 vCPUs (AMD EPYC)."]}